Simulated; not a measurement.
{"material": "Pm-3m LaCd(110) on Cmcm TaB(010)", "family": "joints between two conductors", "design": {"substrate": "TaB", "film": "LaCd", "fit": 1}, "method": "One abrupt interface between two stoichiometric slabs in vacuum, at 0 K, with the film strained to the substrate. Indices are on the axes of each space group's standard setting. Each crystal was relaxed beforehand in r²SCAN+rVV10 in VASP. The learned potential PET-MAD ranked its faces and endings, and with D3 chose the arrangement, and but for magnetic metals and some other magnets set the film's thinning and inner displacements and each slab's far face, which DFT holds as they are. r²SCAN+rVV10 in our DFT code (PAW, 480 eV, dipole correction) relaxed up to 6 Å on each side of the interface, and the same atoms of each slab alone, for up to three pairs of endings. The values are those of the pair with the highest work of separation less the cost of its two cuts, which is the potential's less what the bare slabs gain in DFT.", "check_against_measurements": {"summary": "The works were compared with published values for 30 pairs. The 6 pairs of solid elements, whose values rest on estimated surface energies, were 0.27 J/m² off (root mean square), but the 24 of a metal on a carbide, nitride or boride, mostly measured as liquid drops and then raised by 28% (the median by which the solid metals' calculated surface energies exceed their liquids' measured surface tensions), were 1.3 J/m² too high on average, and their differences hardly beat predicting none (1.15 against 1.26 J/m²). The work functions of 41 faces, nearly all of elements, were 0.31 eV off, and 0.11 eV too low on average. Works between other compounds, and the distance, are unchecked. About a fifth of the library was added after this comparison: most of its magnets, ordered alloys and semimetals, every crystal of over 24 atoms, and those with Pr, Nd or a noble gas.", "properties": {"work of separation": {"bar": "missed, with an error in a change of 1.18 J/m², against a bar of 0.45 and 1.44 for predicting no change", "least_change_taken_as_resolved": "1.45 J/m²"}, "contact potential": {"bar": "missed, with an error in a change of 0.41 eV, against a bar of 0.30 and 0.82 for predicting no change", "least_change_taken_as_resolved": "0.45 eV"}}}, "warnings": ["Nothing tests how far the two crystals would react in time, or whether this interface could be grown. Other faces, endings or oxygen contents can give very different values."], "substrate": {"formula": "TaB", "space_group": "Cmcm", "lattice_lengths_A": [3.273, 8.664, 3.15], "face": "(010)", "cells_in_the_ending": 1, "outer_planes_before_relaxing": "Ta, B at 0.7 Å, B at 1.8 Å, Ta at 2.5 Å", "on_the_relaxed_bare_face": "each element's outermost atom lies at a depth of 0.0 Å for Ta and 0.7 Å for B", "bare_work_function_eV": 4.42}, "film": {"formula": "LaCd", "space_group": "Pm-3m", "lattice_lengths_A": [3.905, 3.905, 3.905], "face": "(110)", "cells_in_the_ending": 1, "outer_planes_before_relaxing": "LaCd, LaCd at 2.8 Å", "on_the_relaxed_bare_face": "each element's outermost atom lies at a depth of 0.0 Å for La and 0.3 Å for Cd", "note": "The lattice lengths are the unstrained crystal's, and the bare levels the strained film's.", "bare_work_function_eV": 3.2}, "fit": "3 cells of LaCd(110) on 6 of TaB(010), with [1-11] along [100], in 61.9 Å² and 102 atoms; the film is strained by −1.2% and −3.2% in the plane and +2.4% along its normal", "values": {"work_of_separation_J_per_m2": 3.63, "shortest_distance_across_A": 2.78, "contact_potential_eV": -1.22}, "standard_errors": {}, "definitions": {"work_of_separation_J_per_m2": "The energy to part the interface into two relaxed slabs, with the film still strained.", "shortest_distance_across_A": "The shortest distance between an atom of the substrate and one of the film.", "contact_potential_eV": "The film's work function less the substrate's, on the bare faces that join."}, "search": ["the learned potential PET-MAD, with D3's dispersion, relaxed 32 placings of 2 pairs of endings, and has a work of separation of 3.41 J/m² for this one", "TaB ends, before relaxing and in one cell of its face, in Ta, B at 0.7 Å, B at 1.8 Å, Ta at 2.5 Å", "LaCd ends, before relaxing and in one cell of its face, in LaCd, LaCd at 2.8 Å"], "other_endings": ["in the same DFT with TaB ending in B, Ta at 0.7 Å, Ta at 2.5 Å, which ranks 1.09 J/m² behind: contact potential −1.70 eV and work of separation 2.45 J/m², with a bare work function of 4.90 eV for TaB and Cd–B nearest across (its joined cell's furthest atom, of B, moved 0.33 Å)"], "bonding": "shortest distance across 2.78 Å (Cd–B, the film's atom first); contacts within 1.17 times their covalent radii and 0.7 Å of both atoms' shortest: Cd–Ta 19.4 per nm² at 2.93–3.10 Å, La–B 4.8 per nm² at 3.16–3.18 Å, La–Ta 19.4 per nm² at 3.27–3.40 Å", "structure": {"cell_A": [[0.0, 6.546, 0.0], [-9.451, 0.0, 0.0], [0.0, 0.0, 38.4]], "symbols": "Ta B B Ta Ta B B Ta Ta B B Ta Ta B B Ta Ta B B Ta Ta B B Ta Ta B B Ta Ta B B Ta Ta B B Ta Ta B B Ta Ta B B Ta Ta B B Ta Ta B B Ta Ta B B Ta Ta B B Ta Ta B B Ta Ta B B Ta Ta B B Ta La Cd La Cd La Cd La Cd La Cd La Cd La Cd La Cd La Cd La Cd La Cd La Cd La Cd La Cd La Cd", "substrate_atoms": 72, "positions_from_the_learned_potential_A": [[-5.52, 6.55, 6.83], [-3.94, 1.63, 7.59], [-5.51, 1.63, 8.57], [-3.94, 3.27, 9.33], [-5.51, 1.64, 11.13], [-3.94, 3.27, 11.86], [-5.51, 0.0, 12.9], [-3.94, 1.64, 13.63], [-5.51, 6.54, 15.46], [-3.94, 1.64, 16.2], [-5.51, 1.64, 17.17], [-3.92, 3.29, 17.96], [-5.52, 3.27, 6.83], [-3.94, 4.91, 7.59], [-5.51, 4.91, 8.57], [-3.94, 6.54, 9.33], [-5.51, 4.91, 11.13], [-3.94, 6.55, 11.86], [-5.51, 3.27, 12.9], [-3.94, 4.91, 13.63], [-5.51, 3.28, 15.46], [-3.94, 4.92, 16.19], [-5.51, 4.91, 17.25], [-3.93, 0.0, 17.96], [-2.37, 6.55, 6.83], [-0.79, 1.63, 7.59], [-2.36, 1.63, 8.57], [-0.79, 3.27, 9.33], [-2.36, 1.64, 11.13], [-0.79, 3.27, 11.86], [-2.36, 0.0, 12.9], [-0.79, 1.64, 13.63], [-2.36, 0.01, 15.45], [-0.79, 1.64, 16.2], [-2.36, 1.64, 17.24], [-0.79, 3.28, 17.94], [-2.37, 3.27, 6.83], [-0.79, 4.91, 7.59], [-2.36, 4.91, 8.57], [-0.79, 6.54, 9.33], [-2.36, 4.91, 11.13], [-0.79, 6.55, 11.86], [-2.36, 3.27, 12.9], [-0.79, 4.91, 13.63], [-2.36, 3.27, 15.45], [-0.79, 4.91, 16.17], [-2.36, 4.92, 17.15], [-0.78, 6.54, 17.94], [-8.67, 6.55, 6.83], [-7.09, 1.63, 7.59], [-8.66, 1.63, 8.57], [-7.09, 3.27, 9.33], [-8.66, 1.64, 11.13], [-7.09, 3.27, 11.86], [-8.66, 0.0, 12.9], [-7.09, 1.64, 13.63], [-8.66, 0.0, 15.45], [-7.09, 1.64, 16.2], [-8.66, 1.64, 17.24], [-7.09, 3.27, 17.96], [-8.67, 3.27, 6.83], [-7.09, 4.91, 7.59], [-8.66, 4.91, 8.57], [-7.09, 6.54, 9.33], [-8.66, 4.91, 11.13], [-7.09, 6.55, 11.86], [-8.66, 3.27, 12.9], [-7.09, 4.91, 13.63], [-8.66, 3.27, 15.45], [-7.09, 4.91, 16.2], [-8.66, 4.9, 17.16], [-7.1, 6.53, 17.96], [-8.68, 0.57, 31.57], [-8.67, 3.85, 31.26], [-7.1, 2.75, 28.56], [-0.8, 1.66, 28.88], [-8.68, 0.57, 25.86], [-8.68, 3.84, 25.86], [-7.02, 2.99, 22.89], [-0.77, 1.77, 23.32], [-8.67, 1.38, 20.43], [-8.73, 4.66, 20.02], [-2.38, 2.76, 31.57], [-2.37, 6.03, 31.26], [-0.8, 4.93, 28.56], [-3.95, 3.85, 28.88], [-2.38, 2.75, 25.86], [-2.38, 6.02, 25.86], [-0.75, 5.03, 22.97], [-3.75, 3.68, 23.11], [-2.32, 1.91, 20.43], [-2.3, 5.18, 20.05], [-5.53, 4.94, 31.57], [-5.52, 1.67, 31.26], [-3.95, 0.57, 28.56], [-7.1, 6.03, 28.88], [-5.53, 4.93, 25.86], [-5.53, 1.66, 25.86], [-3.94, 0.39, 22.9], [-7.15, 6.26, 23.18], [-5.52, 4.92, 20.46], [-5.5, 1.65, 19.95]], "relaxed_positions_A": [[-5.52, 6.55, 6.83], [-3.94, 1.63, 7.59], [-5.51, 1.63, 8.57], [-3.94, 3.27, 9.33], [-5.51, 1.64, 11.13], [-3.94, 3.27, 11.86], [-5.51, 0.0, 12.9], [-3.94, 1.64, 13.63], [-5.51, 6.54, 15.47], [-3.93, 1.64, 16.24], [-5.51, 1.64, 17.17], [-3.93, 3.29, 17.99], [-5.52, 3.27, 6.83], [-3.94, 4.91, 7.59], [-5.51, 4.91, 8.57], [-3.94, 6.54, 9.33], [-5.51, 4.91, 11.13], [-3.94, 6.55, 11.86], [-5.51, 3.27, 12.9], [-3.94, 4.91, 13.63], [-5.51, 3.28, 15.47], [-3.94, 4.92, 16.23], [-5.51, 4.91, 17.28], [-3.93, 0.01, 18.01], [-2.37, 6.55, 6.83], [-0.79, 1.63, 7.59], [-2.36, 1.63, 8.57], [-0.79, 3.27, 9.33], [-2.36, 1.64, 11.13], [-0.79, 3.27, 11.86], [-2.36, 0.0, 12.9], [-0.79, 1.64, 13.63], [-2.36, 0.01, 15.46], [-0.79, 1.64, 16.25], [-2.36, 1.64, 17.26], [-0.79, 3.29, 17.98], [-2.37, 3.27, 6.83], [-0.79, 4.91, 7.59], [-2.36, 4.91, 8.57], [-0.79, 6.54, 9.33], [-2.36, 4.91, 11.13], [-0.79, 6.55, 11.86], [-2.36, 3.27, 12.9], [-0.79, 4.91, 13.63], [-2.36, 3.27, 15.47], [-0.79, 4.91, 16.2], [-2.36, 4.92, 17.17], [-0.78, 6.53, 17.98], [-8.67, 6.55, 6.83], [-7.09, 1.63, 7.59], [-8.66, 1.63, 8.57], [-7.09, 3.27, 9.33], [-8.66, 1.64, 11.13], [-7.09, 3.27, 11.86], [-8.66, 0.0, 12.9], [-7.09, 1.64, 13.63], [-8.66, 0.01, 15.47], [-7.09, 1.64, 16.24], [-8.67, 1.64, 17.26], [-7.09, 3.27, 18.01], [-8.67, 3.27, 6.83], [-7.09, 4.91, 7.59], [-8.66, 4.91, 8.57], [-7.09, 6.54, 9.33], [-8.66, 4.91, 11.13], [-7.09, 6.55, 11.86], [-8.66, 3.27, 12.9], [-7.09, 4.91, 13.63], [-8.66, 3.27, 15.46], [-7.08, 4.9, 16.23], [-8.67, 4.9, 17.17], [-7.1, 6.54, 17.99], [-8.64, 0.58, 31.57], [-8.64, 3.85, 31.27], [-7.07, 2.76, 28.56], [-0.76, 1.67, 28.88], [-8.65, 0.58, 25.87], [-8.65, 3.85, 25.87], [-7.04, 2.96, 22.95], [-0.78, 1.66, 23.35], [-8.68, 1.52, 20.42], [-8.72, 4.8, 19.98], [-2.34, 2.76, 31.57], [-2.34, 6.04, 31.27], [-0.77, 4.94, 28.56], [-3.91, 3.85, 28.88], [-2.35, 2.76, 25.87], [-2.35, 6.03, 25.87], [-0.77, 4.93, 22.9], [-3.76, 3.62, 23.04], [-2.34, 1.77, 20.42], [-2.3, 5.02, 19.98], [-5.49, 4.94, 31.57], [-5.49, 1.67, 31.27], [-3.92, 0.58, 28.56], [-7.06, 6.03, 28.88], [-5.5, 4.94, 25.87], [-5.5, 1.67, 25.87], [-3.96, 0.36, 22.96], [-7.23, 6.25, 23.04], [-5.51, 4.91, 20.46], [-5.51, 1.64, 19.96]], "largest_force_eV_per_A": 0.027}, "run_times": ["structure search with the learned potential PET-MAD and D3 (102 atoms): 147 s on 16 vCPUs (Intel Xeon).", "r²SCAN+rVV10 relaxation of a slab in our DFT code, 5 runs (30 to 102 atoms): 51 to 444 s each on 16 vCPUs (Intel Xeon).", "r²SCAN+rVV10 single point of a slab in our DFT code, 5 runs (30 to 102 atoms): 51 to 365 s each on 16 vCPUs (Intel Xeon)."]}